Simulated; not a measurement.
{"material": "amorphous SiO₂/largely crystalline HfO₂ with an oxide layer of 50% Nd and 50% Sc, at 3.6×10¹⁴ cations/cm²", "family": "thinner and thicker dipole layers between amorphous silica and largely crystalline hafnia", "design": {"dopant": "Sc", "codopant": "Nd", "share": 50, "cations": 4}, "added_cations_1e14_per_cm2": {"Nd": 1.81, "Sc": 1.81}, "method": "Learned potentials made this structure. NEP89 quenched the two films, and PET-MAD relaxed them, and then, with every mass set to 25 u, melted the middle of the stack at 5000 K, held it at 3200 K for 4.5 ps, cooled it to 1400 K in 9 ps and then to 100 K, and relaxed it. r²SCAN in our DFT code at 500 eV (PAW, Γ point, dipole correction) then relaxed it for up to 12 steps, towards 0.12 eV/Å. Atoms tagged 0 stayed where the potentials put them, and those tagged 2 moved as one body. The undoped stacks' and crystalline oxides' values were calculated beforehand in our DFT code, with the same PAW files. A threshold shift is the vacuum step of a blank, which is the same stack with a layer of HfO₂, less this stack's. The learned potential is poor for open 4f shells, so it melted La in place of Nd, and only the DFT relaxation tells the two apart. There Nd is trivalent, with its 4f electrons held in the core, so their levels are left out of the gap. The blank's layer has as many cations as this one. What HSE06 adds to the blank is taken from a blank with eight. No cell was tested for whether bonds still join the silica to the hafnia.", "check_against_measurements": "At this dose the method failed its check. With La, Al and Y, mean shifts from the blank were 0.165 V off, where predicting no shift gives 0.166, though the three came out in the measured order. From the stack with no layer, which wasn't the check's zero, they were 0.05 V off. The measured values were interpolated or scaled from other doses, and the other elements and quantities are unchecked at this one. No measured shift was compared for Nd. Measured with Sc alone, in other stacks: −0.05 V for a whole film of its oxide, with fixed charge taken out (Adachi et al., ECS Transactions 11(4), 157, 2007).", "limits": "There is no silicon channel, gate metal or fixed charge, and the layer was put at the interface by hand. The potentials have no explicit long-range electrostatics. PET-MAD's energies favour large dipoles more than r²SCAN's do, so it probably exaggerates differences between layers. The slab's free faces can set its gap. The melt's height is fixed by an assumed volume for each oxide, which the added thickness mostly repeats.", "note": "This is one small glass. Its step scatters from glass to glass by 0.6 to 1.2 V, depending on the layer, so only the mean of many is a prediction. A state's shares are as our DFT code divides it among the atoms, and another division would give other shares.", "caution": "Some of these results are doubtful; see the notes after them.", "zero_of_the_shifts": "The blank only adds HfO₂ to HfO₂, which should shift nothing, yet its vacuum step lies 0.21 ± 0.05 V from that of the stack with no layer, for an unknown cause. So the zero of these shifts is unsure by about that much, and those from the blank were mostly more negative than the measured ones.", "threshold_shift_of_all_cells_V": {"mean": -0.239, "standard_error": 0.07, "cells": 127, "mean_from_the_stack_with_no_layer": -0.028}, "r2SCAN": {"vacuum_step_hafnia_less_silica_eV": -1.875, "slab_gap_eV": 4.249, "highest_filled_state_shares": {"Si": 0.0, "O": 0.94, "Hf": 0.04, "Nd": 0.0, "Sc": 0.01}, "lowest_empty_state_shares": {"Si": 0.01, "O": 0.46, "Hf": 0.48, "Nd": 0.04, "Sc": 0.01}, "threshold_shift_V": -0.532, "largest_force_left_eV_per_angstrom": 0.08, "dopants": {"Nd": {"effective_coordination_number": 5.04, "oxygen_bond_angstrom": 2.385, "share_of_its_oxygens_on_Si": 0.88, "share_of_its_oxygens_on_Hf": 0.25}, "Sc": {"effective_coordination_number": 4.23, "oxygen_bond_angstrom": 2.032, "share_of_its_oxygens_on_Si": 0.78, "share_of_its_oxygens_on_Hf": 0.44}}, "Si_O_Si_bridges": 38, "oxygens_on_one_Si": 20, "O_O_bonds": 0}, "structure_from_the_learned_potentials": {"cell_angstrom": [10.5, 10.5, 28.0], "elements": "Si O O O O O Si O O O O O Si Si O Si O O O Si O O O Si O Si Si Si O O Si Si O Si Si Si O O O Si Si O Si O O Si O O O O O Si O Si O O O O Si O Si O Si O O O O O O O O O O O O O O O Hf Hf O O O O O Hf Hf Hf Hf O O O O O O O Hf O Hf Hf O Hf O Hf Hf O O O O O Hf O O O O O O Hf O O O Hf O O Hf Hf O Hf O O Hf O Hf Hf O Hf O O O O O O Hf Hf O Nd O O O O Sc O Nd Sc", "tags": "1101111100111111100001001000011101100010000010000010101010100010111001111112221212212121112122112122222122211121121221121211111222122122111222111111111111", "positions_angstrom": [[0.811, 3.44, 10.625], [0.976, 6.957, 13.069], [5.498, 1.942, 7.81], [6.414, 9.677, 11.938], [10.337, 1.682, 13.216], [7.735, 7.78, 10.725], [2.062, 6.144, 9.414], [1.36, 0.065, 17.102], [8.62, 5.064, 6.711], [3.021, 6.167, 8.017], [3.344, 0.891, 12.404], [10.176, 3.876, 11.681], [6.315, 8.483, 10.871], [9.641, 3.15, 13.019], [4.237, 5.556, 12.989], [9.706, 7.265, 15.623], [7.189, 5.249, 11.317], [2.45, 4.68, 5.808], [6.457, 4.384, 8.04], [3.416, 8.642, 6.272], [3.221, 0.674, 7.45], [8.455, 5.852, 9.126], [1.993, 8.897, 7.068], [6.089, 3.212, 6.988], [9.084, 6.862, 14.189], [8.752, 9.887, 7.333], [2.376, 6.126, 6.502], [6.188, 8.374, 7.823], [5.011, 3.895, 5.985], [2.104, 2.886, 11.449], [3.86, 6.837, 12.039], [3.547, 2.085, 11.321], [9.232, 0.253, 6.033], [8.241, 6.249, 10.672], [9.93, 7.304, 12.795], [0.744, 7.982, 7.594], [3.233, 3.182, 7.803], [9.786, 8.64, 7.505], [1.033, 7.391, 9.112], [7.53, 5.58, 7.827], [8.826, 3.444, 6.612], [0.48, 1.343, 7.651], [0.002, 1.269, 6.091], [3.533, 9.895, 5.241], [2.911, 6.456, 10.774], [3.462, 3.5, 6.204], [7.404, 2.807, 6.14], [4.726, 8.61, 7.205], [8.807, 0.345, 8.652], [3.287, 2.171, 5.297], [6.978, 9.585, 15.068], [3.953, 1.818, 8.352], [2.464, 10.15, 14.694], [2.821, 0.724, 5.844], [1.282, 4.698, 9.679], [9.991, 2.781, 5.684], [3.198, 3.046, 14.071], [9.069, 2.975, 8.154], [6.882, 2.588, 14.152], [6.768, 6.92, 7.404], [9.789, 1.638, 8.711], [0.836, 6.633, 6.664], [2.549, 9.858, 16.288], [7.237, 9.408, 7.159], [3.661, 1.409, 9.852], [0.095, 2.081, 10.027], [8.9, 1.961, 19.134], [3.229, 7.18, 5.591], [1.272, 0.677, 5.33], [10.345, 6.113, 16.611], [9.588, 6.366, 11.536], [5.925, 8.827, 9.349], [5.982, 3.934, 14.305], [1.473, 3.968, 17.752], [6.505, 0.618, 17.844], [10.056, 5.379, 22.71], [1.999, 5.385, 22.749], [7.567, 3.637, 20.941], [4.046, 4.5, 15.041], [0.851, 0.13, 22.329], [10.008, 4.129, 14.227], [10.094, 3.629, 20.752], [2.0, 8.878, 22.749], [0.413, 8.309, 15.353], [4.801, 5.391, 22.69], [10.354, 10.407, 18.58], [3.432, 8.884, 21.214], [10.304, 3.534, 18.773], [2.281, 2.025, 17.39], [3.548, 8.925, 19.071], [4.802, 1.89, 22.692], [0.651, 8.547, 18.524], [10.093, 7.131, 20.753], [4.842, 7.136, 20.732], [6.568, 3.542, 17.992], [5.729, 8.615, 17.8], [8.684, 5.387, 21.237], [3.423, 7.969, 13.141], [8.684, 1.887, 21.236], [0.852, 7.132, 22.331], [7.569, 7.139, 20.941], [6.092, 0.139, 22.324], [4.801, 8.888, 22.688], [2.067, 7.438, 14.588], [0.853, 3.63, 22.331], [2.313, 0.131, 20.931], [4.841, 3.634, 20.736], [9.007, 0.242, 17.092], [7.704, 2.06, 15.4], [3.874, 5.521, 18.996], [6.094, 3.638, 22.324], [9.271, 5.336, 19.128], [4.654, 6.042, 16.4], [7.241, 5.389, 22.754], [3.837, 1.896, 19.002], [2.316, 3.634, 20.934], [10.056, 8.887, 22.708], [7.429, 9.439, 16.946], [3.887, 3.334, 16.764], [2.003, 1.88, 22.748], [8.625, 7.781, 16.738], [6.094, 7.138, 22.321], [9.458, 3.43, 16.968], [2.188, 5.519, 15.186], [4.217, 7.244, 17.883], [4.754, 3.765, 18.54], [6.077, 1.355, 13.557], [3.433, 1.883, 21.217], [7.244, 1.89, 22.759], [7.565, 0.14, 20.942], [7.862, 2.16, 17.38], [7.241, 8.89, 22.754], [3.432, 5.386, 21.216], [4.781, 10.439, 18.623], [2.313, 7.134, 20.929], [8.683, 8.889, 21.235], [8.663, 8.922, 19.072], [0.922, 1.73, 18.86], [3.769, 0.331, 16.855], [4.84, 0.137, 20.735], [10.061, 1.881, 22.705], [10.092, 0.127, 20.75], [9.73, 7.248, 18.566], [0.555, 4.274, 15.851], [1.33, 2.365, 15.665], [4.807, 10.026, 13.674], [4.802, 3.057, 11.393], [9.635, 8.868, 12.611], [5.228, 7.398, 11.41], [8.0, 2.907, 12.948], [1.89, 1.62, 13.772], [2.986, 8.278, 16.433], [8.378, 10.48, 13.316], [5.787, 4.423, 12.258]]}, "structure_after_r2SCAN": {"cell_angstrom": [10.5, 10.5, 28.0], "elements": "Si O O O O O Si O O O O O Si Si O Si O O O Si O O O Si O Si Si Si O O Si Si O Si Si Si O O O Si Si O Si O O Si O O O O O Si O Si O O O O Si O Si O Si O O O O O O O O O O O O O O O Hf Hf O O O O O Hf Hf Hf Hf O O O O O O O Hf O Hf Hf O Hf O Hf Hf O O O O O Hf O O O O O O Hf O O O Hf O O Hf Hf O Hf O O Hf O Hf Hf O Hf O O O O O O Hf Hf O Nd O O O O Sc O Nd Sc", "tags": "1101111100111111100001001000011101100010000010000010101010100010111001111112221212212121112122112122222122211121121221121211111222122122111222111111111111", "positions_angstrom": [[0.819, 3.471, 10.622], [1.012, 7.158, 13.066], [5.498, 1.942, 7.81], [6.42, 9.71, 11.947], [10.327, 1.763, 13.253], [7.774, 7.842, 10.682], [2.079, 6.177, 9.419], [1.416, 0.217, 17.105], [8.62, 5.064, 6.711], [3.021, 6.167, 8.017], [3.432, 1.01, 12.445], [10.19, 3.93, 11.67], [6.345, 8.519, 10.86], [9.668, 3.244, 13.033], [4.234, 5.675, 13.007], [9.763, 7.413, 15.641], [7.26, 5.318, 11.364], [2.45, 4.68, 5.808], [6.457, 4.384, 8.04], [3.416, 8.642, 6.272], [3.221, 0.674, 7.45], [8.457, 5.86, 9.131], [1.993, 8.897, 7.068], [6.089, 3.212, 6.988], [9.15, 6.964, 14.22], [8.752, 9.887, 7.333], [2.376, 6.126, 6.502], [6.188, 8.374, 7.823], [5.011, 3.895, 5.985], [2.097, 2.9, 11.464], [3.884, 6.942, 12.026], [3.574, 2.165, 11.313], [9.232, 0.253, 6.033], [8.291, 6.31, 10.674], [9.941, 7.439, 12.805], [0.744, 7.982, 7.594], [3.233, 3.182, 7.803], [9.786, 8.64, 7.505], [1.036, 7.406, 9.114], [7.53, 5.58, 7.827], [8.826, 3.444, 6.612], [0.48, 1.343, 7.651], [0.002, 1.269, 6.091], [3.533, 9.895, 5.241], [2.934, 6.538, 10.767], [3.462, 3.5, 6.204], [7.404, 2.807, 6.14], [4.726, 8.61, 7.205], [8.807, 0.345, 8.652], [3.287, 2.171, 5.297], [7.007, 9.757, 15.042], [3.953, 1.818, 8.352], [2.566, 10.29, 14.705], [2.821, 0.724, 5.844], [1.318, 4.726, 9.69], [9.991, 2.781, 5.684], [3.209, 3.199, 14.089], [9.069, 2.975, 8.154], [6.894, 2.709, 14.144], [6.768, 6.92, 7.404], [9.789, 1.638, 8.711], [0.836, 6.633, 6.664], [2.619, 10.012, 16.308], [7.237, 9.408, 7.159], [3.682, 1.438, 9.866], [0.102, 2.118, 10.015], [8.938, 2.15, 19.148], [3.229, 7.18, 5.591], [1.272, 0.677, 5.33], [10.373, 6.259, 16.641], [9.627, 6.47, 11.556], [5.922, 8.858, 9.345], [5.988, 4.051, 14.282], [1.513, 4.134, 17.756], [6.562, 0.785, 17.845], [10.123, 5.562, 22.727], [2.066, 5.568, 22.766], [7.634, 3.819, 20.958], [4.07, 4.653, 15.044], [0.918, 0.312, 22.347], [10.064, 4.242, 14.215], [10.16, 3.811, 20.77], [2.067, 9.061, 22.766], [0.488, 8.435, 15.372], [4.867, 5.574, 22.708], [10.402, 10.583, 18.585], [3.498, 9.066, 21.232], [10.344, 3.714, 18.781], [2.323, 2.191, 17.394], [3.623, 9.102, 19.083], [4.869, 2.073, 22.71], [0.7, 8.716, 18.544], [10.16, 7.313, 20.77], [4.908, 7.318, 20.749], [6.605, 3.71, 18.006], [5.795, 8.783, 17.791], [8.751, 5.569, 21.254], [3.493, 8.126, 13.096], [8.75, 2.069, 21.254], [0.918, 7.314, 22.348], [7.636, 7.321, 20.958], [6.158, 0.322, 22.342], [4.867, 9.071, 22.706], [2.126, 7.6, 14.567], [0.919, 3.813, 22.349], [2.38, 0.314, 20.948], [4.907, 3.817, 20.753], [9.059, 0.42, 17.102], [7.694, 2.199, 15.413], [3.936, 5.697, 19.012], [6.16, 3.82, 22.341], [9.314, 5.514, 19.15], [4.692, 6.213, 16.393], [7.307, 5.571, 22.771], [3.883, 2.07, 19.019], [2.382, 3.817, 20.951], [10.123, 9.07, 22.726], [7.475, 9.623, 16.922], [3.926, 3.5, 16.774], [2.069, 2.063, 22.766], [8.687, 7.98, 16.734], [6.16, 7.321, 22.338], [9.494, 3.605, 16.975], [2.218, 5.68, 15.183], [4.286, 7.417, 17.883], [4.792, 3.934, 18.545], [6.119, 1.472, 13.52], [3.499, 2.066, 21.234], [7.31, 2.073, 22.776], [7.632, 0.323, 20.96], [7.905, 2.338, 17.387], [7.307, 9.072, 22.772], [3.498, 5.568, 21.234], [4.844, 10.618, 18.636], [2.379, 7.316, 20.947], [8.75, 9.072, 21.252], [8.722, 9.103, 19.088], [0.959, 1.898, 18.859], [3.827, 0.499, 16.872], [4.906, 0.319, 20.753], [10.127, 2.063, 22.722], [10.158, 0.31, 20.767], [9.775, 7.428, 18.575], [0.592, 4.432, 15.849], [1.359, 2.518, 15.677], [4.852, 10.142, 13.649], [4.778, 3.202, 11.349], [9.57, 8.987, 12.639], [5.291, 7.396, 11.389], [8.032, 3.007, 12.961], [1.935, 1.754, 13.787], [3.048, 8.434, 16.445], [8.331, 10.647, 13.273], [5.783, 4.548, 12.235]]}, "notes_on_the_results": {"known_limit": "Where our DFT code holds a lanthanide's 4f shell in the core, it uses pslibrary's PAW files with an added f projector. That projector was set by agreement with VASP, so a repeat in VASP isn't wholly independent. "}, "run_times": ["melt and quench of 2 cells with the learned potential PET-MAD, 64 runs (154 atoms): 2,997 to 4,966 s each on 4 vCPUs (AMD EPYC, Intel Xeon).", "r²SCAN relaxation in our DFT code, 128 runs (154 atoms): 98 to 805 s each on 16 vCPUs (AMD EPYC, Intel Xeon).", "HSE06 single point in our DFT code, 4 runs (154 atoms): 372 to 585 s each on 16 vCPUs (AMD EPYC)."]}